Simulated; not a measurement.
{"formula": "MnNb2O6", "space_group": "Pbcn", "property": "relaxed structure and ground state", "method": {"name": "BLYP", "program": "dft", "in_general": "The crystal is relaxed with density functional theory in a plane-wave PAW code, using BLYP, a GGA functional, with spin. DFT starts from a learned potential's guess (PET-MAD or PET-OMat) where that lies near the starting structure, and from the starting structure too where the guess goes far. A few collinear magnetic orders are tried wherever a moment survives, and the relaxation keeps the starting symmetry unless such an order lowers it. All this is at 0 K, for perfectly ordered crystals, without zero-point energy, spin–orbit coupling, a Hubbard U or long-range dispersion forces."}, "structure": {"cell": {"a": 14.561, "b": 5.904, "c": 5.155}, "sites": [["Mn", "4c", 0, 0.1693, 0.25], ["Nb", "8d", 0.1617, 0.3212, 0.7572], ["O", "8d", 0.0805, 0.1223, 0.9066], ["O", "8d", 0.0983, 0.396, 0.4371], ["O", "8d", 0.2447, 0.3694, 0.0883]], "relaxed_in": "BLYP", "starting_structure": "a measured one from the Crystallography Open Database", "before_relaxation": {"space_group": "Pbcn", "cell": {"a": 14.424, "b": 5.761, "c": 5.084}, "sites": [["Mn", "4c", 0, 0.1903, 0.25], ["Nb", "8d", 0.1616, 0.3206, 0.7478], ["O", "8d", 0.0846, 0.1178, 0.9014], ["O", "8d", 0.0973, 0.3976, 0.4363], ["O", "8d", 0.2445, 0.3752, 0.0819]]}}, "values": {"volume_Å3_per_atom": 12.31, "density_g_per_cm3": 5.05, "formation_energy_eV_per_atom": -2.578, "band_gap_eV": 1.58, "least_direct_gap_eV": 1.6, "magnetic_order": "antiferromagnetic", "net_spin_moment_μB_per_formula_unit": 0.0, "largest_atomic_spin_moment_μB": 4.03}, "measured": ["Measured at an unlisted temperature: a = 14.424 Å, b = 5.761 Å and c = 5.084 Å (Weitzel, Zeitschrift für Kristallographie 144, 238, 1976; COD 8103682). The relaxed volume is 4.9% larger. In the measured cell, the relaxed fractional coordinates put every atom within 0.13 Å of its measured place."], "notes_on_the_results": {"notes": ["Relaxed MnNb₂O₆: space group Pbcn, 36 atoms in the primitive cell, 12.31 Å³ per atom, 5.05 g/cm³", "Neighbours: Mn has 6 O (2 at 2.14, 2 at 2.18 and 2 at 2.23 Å) [MnO₆ octahedron, angles 79 to 104°]. Nb has 6 O at 1.84 to 2.36 Å [NbO₆ octahedron, uneven bonds, angles 76 to 105°]. O1 has 1 Nb at 1.84 Å and 2 Mn at 2.14 and 2.23 Å. O2 has 2 Nb at 1.94 and 2.12 Å and 1 Mn at 2.18 Å. O3 has 3 Nb (1 at 1.97, 1 at 2.11 and 1 at 2.36 Å). The shortest Mn–Mn distance is 3.26 Å, Nb–Nb 3.33 Å and Mn–Nb 3.58 Å.", "Formation energy: −2.578 eV per atom, from α-Mn (space group I-43m, taken as ferrimagnetic, unlike the real metal), bcc Nb (space group Im-3m) and O₂ molecules.", "Magnetism: antiferromagnetic, with no net moment. Spins are opposed in all of the Mn–Mn pairs at 3.26 Å and in all at 4.68 Å. The spins form alternating (101) layers, 2.4 Å apart. The moments within atomic spheres, whose radii are about 0.4 of each atom's shortest bond and so grow with it, are Mn ±4.03 μB.", "This is the lowest state found from 11 collinear starts. On the structure relaxed from parallel spins, rougher runs with fewer k-points give the states these energies in meV per Mn, by the share of Mn–Mn pairs that are opposed: this order (all at 3.29 Å, all at 4.65 Å, none at 5.91 Å and none at 7.78 Å), −13.2; all at 3.29 Å, all at 4.65 Å, none at 5.91 Å and half at 7.78 Å, −13.0; all at 3.29 Å, all at 4.65 Å, none at 5.91 Å and all at 7.78 Å, −12.6; all at 3.29 Å, none at 4.65 Å, all at 5.91 Å and half at 7.78 Å, −11.5; parallel, 0. With each relaxed and with the full k-points, this state lies 14.3 meV per Mn below parallel spins. The list leaves out further states, from −10.6 up.", "Band gap (BLYP): 1.58 eV, indirect, from the zone-boundary point k = (0.5, 0, 0.5) to Γ. The least direct gap is 1.60 eV, at a point near k = (0, 0, 0.42). Here k is in the reciprocal axes of the conventional cell."]}, "run_times": {"this_calculation": ["The learned potential PET-OMat, first guess at the structure, which DFT may not use (36 atoms): 9 s on 4 vCPUs (AMD EPYC).", "BLYP single point, 8 runs (36 atoms, spin-polarised): from 23 s to 37 s (both of those: 18 k-points, light settings) on 4 vCPUs, summing to 3.8 min.", "BLYP single point, 8 runs (spin-polarised): from 21 s to 45 s (both of those: 72 atoms, 12 k-points, light settings) on 16 vCPUs, summing to 4.1 min.", "BLYP relaxation, 2 runs (36 atoms, 24 k-points, spin-polarised): 23 s (7 steps) and 27 s (6 steps) on 16 vCPUs (AMD EPYC).", "BLYP single point with band energies, 3 runs (36 atoms, 100 k-points, spin-polarised): from 57 s (bands at 15 k-points) to 1.8 min (bands at 7 k-points) on 16 vCPUs, summing to 4.2 min.", "Together these used 2.7 vCPU-hours."]}}